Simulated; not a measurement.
{"formula": "BaRuIrO6", "space_group": "P312", "property": "magnetic ground state among collinear orders", "method": {"name": "r²SCAN", "program": "The DFT code, and the DFT code for spin–orbit coupling, in r²SCAN's locally collinear form", "known_error": "On insulators without a U in our tests, it told rightly whether a magnet has a net moment or is an antiferromagnet in 124 of 135, missed measured ordered moments by 0.4 μB on average, and gave an order to 9 of 22 that really have none. Its competing phases and elements may have used one too. Put on one zero, their energies agreed within 0.13 meV per atom in nine of ten, but about one magnetic run in fifty ended in another state."}, "notes": ["The moments are spins alone, and a site's is that within a sphere whose radius is about 0.4 of its atom's shortest bond. That holds only a third to three quarters of a 4d or 5d ion's spin.", "The values with spin–orbit coupling rest on a further run, with no atom moved and the spins started along c. All the others leave it out.", "The ground state's two gaps alone don't show whether spin–orbit coupling has inverted the bands.", "With spin–orbit coupling a gap in r²SCAN is usually too narrow, unless the bands are inverted, so it needn't be nearer the real one than the gap without.", "The magnetic orders were compared without spin–orbit coupling, which is strong on Ru and Ir, and can change which is lowest."], "caution": "Some of these results are doubtful; see the notes after them.", "structure": {"cell": {"a": 5.289, "c": 5.586}, "sites": [["Ba", "1a", 0, 0, 0], ["Ru", "1d", "1/3", "2/3", 0.5], ["Ir", "1f", "2/3", "1/3", 0.5], ["O", "6l", 0.0018, 0.3897, 0.6896]], "relaxed_in": "r²SCAN", "starting_structure": "a calculated one from the Alexandria database"}, "values": {"magnetic_order": "antiferromagnetic", "kind_of_order_is_decided_in_this_method": true, "net_moment_μB_per_formula_unit": 0.0, "site_moments_μB": {"Ru": [1.24, -1.24], "Ir": [0.57, -0.57]}, "with_spin_orbit": {"sizes_of_spin_moments_μB": {"Ru": 1.22, "Ir": 0.53}}, "without_it_on_the_same_k_points": {"sizes_of_spin_moments_μB": {"Ru": 1.25, "Ir": 0.58}}, "list_of_orders": [{"order": "the ground state's order (spins opposed in all of the Ir–Ru pairs at 3.05 Å, none of the Ru–Ru pairs at 5.29 Å and all at 5.59 Å)", "energy_meV_per_magnetic_atom": -1.6}, {"order": "Ir opposed to Ru (spins opposed in all of the Ir–Ru pairs at 3.05 Å, none of the Ru–Ru pairs at 5.29 Å and none at 5.59 Å)", "energy_meV_per_magnetic_atom": 0}, {"order": "spins opposed in 2/3 of the Ru–Ru pairs at 5.29 Å and all at 5.59 Å (0.9 μB on Ru and no moment on Ir)", "energy_meV_per_magnetic_atom": 96}]}, "ground_state": {"method": "r²SCAN", "program": "The DFT code, and the DFT code for spin–orbit coupling, in r²SCAN's locally collinear form", "energy_above_hull_meV_per_atom": 14}, "notes_on_the_results": {"notes": ["By their coarse meshes of k-points, the list's energies can be several meV off.", "Spins are opposed in all of the Ir–Ru pairs at 3.05 Å.", "This is the lowest state found from nine collinear starts. The list's distances and energies, per Ru or Ir atom, are from rougher runs with fewer k-points, on the structure relaxed from parallel spins. With the full k-points, and relaxed only where that promised a gain, this state lies 1.5 meV per Ru or Ir atom below the state that parallel spins led to. Relaxing this order promised next to no gain, so its structure is the one to which the parallel start relaxed. Some spins of a parallel start turned over by themselves, so there is no relaxed parallel state to compare with. The list leaves out further states, from +97 up. In the list, the state at +96 is a metal.", "Without a U, the gap in r²SCAN of a compound with moments on an open d shell can be several times too narrow.", "The two runs' gaps are 0.11 eV with the coupling and 0.57 eV without it. The gap with the coupling is given as it stands, so its difference from the ground state's own gap includes the change of PAW data.", "With spin–orbit coupling, Ir's spin density can point many ways within each atom, and r²SCAN has no unique form for that. The run with it takes the locally collinear form, which follows the spin's direction at each point. The gap and Ir's spin can depend strongly on that choice, and on the code. The projected form, which is the DFT code's default and takes only the spin along one axis, tends to give narrower gaps, and the multicollinear form wider ones. None is known to be the most accurate.", "The integral of the spin density's size, whatever its direction, is 2.87 μB per formula unit with the coupling and 2.96 without it."]}}